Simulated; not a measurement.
{"formula": "Tl3ICl2", "space_group": "Immm", "property": "effective masses", "method": {"name": "r²SCAN+rVV10 without spin–orbit coupling or phonons, as the bare bands' conductivity masses, averaged over each edge's carriers at 300 K", "program": "The DFT code and BoltzTraP2 26.3.1", "known_error": "Without spin–orbit coupling, masses in compounds of Tl, Pb, Bi, Po or At can be far off, and in our tests on two lead chalcogenides were about four times the measured ones or more."}, "notes": ["A carrier's mass is the harmonic mean over directions.", "The distance to the next band is the least at one k-point, among the states within 0.1 eV of the edge.", "Spin–orbit coupling on its heavy atoms can change the masses markedly.", "Coordinates of k are in the reciprocal axes of the conventional cell.", "The remaining notes are on the crystal's structure and ground state.", "Without spin–orbit coupling, the gap in r²SCAN+rVV10 of a halide of Tl or Pb is typically about 10% too narrow.", "With spin–orbit coupling a gap in r²SCAN+rVV10 is usually too narrow, so it needn't be nearer the real one than the gap without."], "values": {"electron_mass_mₑ": 0.36, "electron_masses_by_direction_mₑ": {"along c": 0.34, "along a": 0.35, "along b": 0.41}, "electron_density_of_states_mass_mₑ": 0.84, "effective_density_of_conduction_states_at_300_K_per_cm3": 1.9e+19, "conduction_bottom_at": "zone-boundary point k = (0.5, 0.5, 0)", "distance_to_the_next_conduction_band_eV": 0.99, "hole_mass_mₑ": 0.42, "hole_masses_by_direction_mₑ": {"along b": 0.19, "along a": 0.96, "along c": 1.2}, "hole_density_of_states_mass_mₑ": 0.87, "effective_density_of_valence_states_at_300_K_per_cm3": 2e+19, "valence_top_at": "zone-boundary point k = (0.5, 0.5, 0)", "distance_to_the_next_valence_band_eV": 0.7}, "structure": {"cell": {"a": 4.66, "b": 6.638, "c": 13.762}, "sites": [["Tl", "2a", 0, 0, 0], ["Tl", "4i", 0, 0, 0.3137], ["I", "2d", 0.5, 0, 0.5], ["Cl", "4j", 0.5, 0, 0.1609]], "relaxed_in": "r²SCAN+rVV10", "starting_structure": "a calculated one from the Alexandria database"}, "ground_state": {"method": "r²SCAN+rVV10", "program": "dft", "energy_above_hull_meV_per_atom": 52, "magnetic_order": "none"}, "run_times": {"this_property": ["r²SCAN+rVV10 single point with band energies (6 atoms, 48 k-points, bands at 50 k-points): 12 s on 4 vCPUs (Intel Xeon).", "r²SCAN+rVV10 single point with band energies, 5 runs (6 atoms, 48 k-points): from 7 s (bands at 194 k-points) to 17 s (bands at 260 k-points) on 16 vCPUs (Intel Xeon), summing to 49 s.", "BoltzTraP2, band interpolation and Boltzmann transport (6 atoms, 2 bands, 732 irreducible k-points): 15 s on 4 vCPUs (AMD EPYC).", "Together these used 15 vCPU-minutes."]}}